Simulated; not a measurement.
{"material": "amorphous SiO₂/largely crystalline HfO₂ with an oxide layer of 75% Li and 25% Na", "family": "dipole layers between amorphous silica and largely crystalline hafnia", "design": {"dopant": "Li", "codopant": "Na", "share": 25}, "added_cations_1e14_per_cm2": {"Li": 5.44, "Na": 1.81}, "method": "Learned potentials made this structure. NEP89 quenched the two films, and PET-MAD relaxed them, and then, with every mass set to 25 u, melted the middle of the stack at 5000 K, held it at 3200 K for 4.5 ps, cooled it to 1400 K in 9 ps and then to 100 K, and relaxed it. r²SCAN at 500 eV (PAW, Γ point, dipole correction) then relaxed it for up to 12 steps, towards 0.12 eV/Å. Atoms tagged 0 stayed where the potentials put them, and those tagged 2 moved as one body. The undoped stacks' and crystalline oxides' values were calculated beforehand in the DFT code, with the same PAW files. A threshold shift is the vacuum step of a blank, which is the same stack with a layer of HfO₂, less this stack's.", "check_against_measurements": "This method missed its check: for six elements, differences between mean shifts were 0.32 V off, where 0.25 was allowed and predicting no change gives 0.44. That supports a large change's direction, and not its size. The other quantities are unchecked. No measured shift was compared for Li. No measured shift was compared for Na.", "limits": "There is no silicon channel, gate metal or fixed charge, and the layer was put at the interface by hand. The potentials have no explicit long-range electrostatics. PET-MAD's energies favour large dipoles more than r²SCAN's do, so it probably exaggerates differences between layers. The slab's free faces can set its gap. The melt's height is fixed by an assumed volume for each oxide, which the added thickness mostly repeats.", "note": "This is one small glass. Its step scatters from glass to glass by 0.6 to 1.2 V, depending on the layer, so only the mean of many is a prediction. A state's shares are as the DFT code divides it among the atoms, and another division would give other shares.", "zero_of_the_shifts": "The blank only adds HfO₂ to HfO₂, which should shift nothing, yet its vacuum step lies 0.26 ± 0.05 V from that of the stack with no layer, for an unknown cause. So the zero of these shifts is unsure by about that much, and those from the blank were mostly more negative than the measured ones.", "threshold_shift_of_all_cells_V": {"mean": -1.028, "standard_error": 0.078, "cells": 127, "mean_from_the_stack_with_no_layer": -0.762}, "r2SCAN": {"vacuum_step_hafnia_less_silica_eV": 0.736, "slab_gap_eV": 3.427, "highest_filled_state_shares": {"O": 0.95, "Si": 0.0, "Hf": 0.05, "Na": 0.0, "Li": 0.0}, "lowest_empty_state_shares": {"O": 0.67, "Si": 0.28, "Hf": 0.0, "Na": 0.0, "Li": 0.05}, "threshold_shift_V": -1.734, "largest_force_left_eV_per_angstrom": 0.107, "dopants": {"Li": {"effective_coordination_number": 2.78, "oxygen_bond_angstrom": 1.976, "share_of_its_oxygens_on_Si": 0.76, "share_of_its_oxygens_on_Hf": 0.65}, "Na": {"effective_coordination_number": 3.63, "oxygen_bond_angstrom": 2.305, "share_of_its_oxygens_on_Si": 0.0, "share_of_its_oxygens_on_Hf": 1.0}}, "Si_O_Si_bridges": 42, "oxygens_on_one_Si": 12, "O_O_bonds": 0}, "structure_from_the_learned_potentials": {"cell_angstrom": [10.5, 10.5, 28.0], "elements": "O O Si Si Si Si O Si O O O Si O O O O O O O O Si Si Si Si O O O O O O O Si O O O O O O Si O Si O O O Si Si Si Si O O Si Si Si O O O Si O O O O O O Si Si Si O O O O O O Hf O O O Hf O Hf O O Hf Hf O Hf O O O O Hf O Hf Hf O O O O O O O O O O O O O O O O Hf O O Hf Hf O Hf O O O O Hf Hf Hf O Hf Hf Hf Hf O O O O O O Hf O O O O Hf Hf O O Hf O Na Li O Li Li O O Li Li Li Na", "tags": "010000111110011101010010010000100010011011011011111011111011000100110000112111222221222122211122112221212111111212222112121212211211222112112121111111111111", "positions_angstrom": [[1.488, 1.186, 7.132], [3.5, 1.423, 10.105], [5.208, 3.607, 6.476], [2.001, 6.512, 8.697], [0.108, 1.765, 7.826], [2.524, 10.424, 6.906], [7.905, 1.706, 9.243], [7.364, 2.232, 15.071], [2.518, 3.822, 10.954], [1.434, 8.081, 15.88], [2.303, 5.081, 14.933], [10.142, 4.735, 8.126], [2.964, 9.984, 8.425], [6.936, 10.412, 10.845], [4.552, 9.531, 10.397], [8.888, 7.428, 11.349], [0.076, 7.246, 5.332], [5.46, 9.972, 12.915], [6.92, 10.474, 6.344], [6.34, 7.912, 11.346], [5.449, 0.636, 6.678], [6.545, 5.991, 6.618], [3.23, 5.299, 11.04], [3.738, 6.014, 6.341], [5.057, 3.62, 8.092], [3.541, 2.109, 12.738], [7.717, 6.801, 5.862], [5.443, 2.107, 5.999], [2.614, 6.814, 5.508], [1.752, 9.341, 5.974], [2.387, 6.554, 10.303], [5.653, 4.68, 9.156], [9.348, 0.839, 7.317], [1.266, 7.563, 7.701], [9.523, 0.166, 10.608], [9.539, 5.99, 7.306], [3.376, 6.123, 7.926], [7.687, 8.723, 13.411], [8.177, 3.17, 9.966], [9.103, 8.836, 6.447], [5.787, 9.431, 11.418], [0.39, 1.907, 9.37], [10.342, 3.314, 7.346], [0.483, 5.743, 16.934], [3.695, 5.751, 14.275], [9.23, 7.217, 6.262], [2.774, 2.207, 11.38], [7.634, 7.462, 12.342], [4.636, 5.271, 10.234], [9.016, 4.346, 9.224], [6.655, 9.795, 14.084], [4.172, 0.146, 9.304], [2.336, 8.359, 14.491], [6.727, 3.874, 10.135], [9.163, 2.719, 11.223], [3.652, 7.367, 14.481], [10.326, 1.591, 10.841], [7.96, 9.428, 8.542], [1.176, 1.669, 11.712], [9.101, 6.63, 14.76], [6.523, 4.466, 6.05], [3.907, 4.44, 5.913], [3.986, 0.092, 6.159], [8.098, 0.155, 9.794], [1.427, 7.761, 6.084], [8.323, 10.082, 7.115], [3.451, 5.537, 12.622], [1.277, 7.746, 13.442], [5.176, 6.732, 6.151], [1.083, 5.178, 8.737], [6.45, 5.825, 8.268], [5.37, 0.556, 8.298], [7.659, 1.61, 18.496], [5.649, 5.445, 18.956], [7.533, 4.21, 20.845], [3.964, 5.738, 16.945], [6.201, 9.45, 17.318], [9.241, 2.89, 18.693], [7.534, 7.991, 22.224], [0.538, 6.744, 20.643], [4.033, 4.216, 20.855], [5.784, 5.327, 21.128], [4.031, 7.994, 22.23], [7.401, 0.723, 14.357], [5.784, 0.082, 21.137], [0.533, 4.215, 20.854], [9.283, 1.445, 22.617], [5.882, 0.295, 19.043], [2.282, 1.45, 22.624], [4.033, 2.746, 22.248], [5.783, 1.447, 22.615], [0.492, 6.324, 14.932], [7.352, 6.572, 18.48], [0.802, 3.118, 17.303], [2.283, 9.142, 22.661], [2.283, 3.894, 22.668], [4.99, 4.963, 14.766], [0.616, 0.355, 16.856], [9.28, 3.89, 22.666], [0.536, 9.469, 20.845], [4.026, 1.497, 20.661], [7.556, 0.31, 17.049], [2.282, 6.7, 22.608], [2.308, 0.69, 18.859], [7.532, 1.492, 20.659], [9.121, 5.639, 18.894], [0.135, 5.34, 12.952], [8.479, 2.487, 16.271], [5.585, 7.962, 18.534], [5.473, 4.223, 16.844], [7.245, 5.981, 12.871], [4.021, 6.745, 20.644], [8.832, 4.95, 13.678], [0.535, 7.992, 22.229], [5.785, 9.138, 22.656], [2.283, 0.088, 21.142], [7.533, 9.465, 20.838], [3.635, 3.133, 17.369], [2.783, 9.874, 14.804], [4.031, 9.469, 20.845], [2.346, 9.826, 16.941], [0.533, 2.745, 22.249], [4.28, 1.551, 18.505], [9.284, 6.695, 22.596], [0.379, 1.502, 18.537], [9.283, 5.326, 21.128], [2.283, 5.332, 21.133], [3.927, 6.88, 18.605], [9.323, 0.323, 19.048], [5.786, 3.892, 22.667], [5.944, 9.204, 15.368], [10.0, 4.236, 15.201], [5.781, 6.698, 22.595], [0.535, 1.497, 20.662], [7.533, 2.743, 22.245], [2.376, 5.426, 18.988], [7.847, 8.153, 17.45], [9.282, 9.135, 22.654], [7.39, 5.076, 16.96], [9.373, 4.338, 17.232], [9.285, 0.082, 21.138], [2.626, 8.346, 18.232], [7.531, 6.739, 20.641], [2.209, 4.612, 17.173], [5.982, 2.775, 18.316], [0.483, 7.293, 18.551], [3.863, 0.645, 13.804], [4.22, 0.105, 17.102], [1.634, 4.204, 13.112], [0.154, 7.086, 12.026], [7.658, 3.291, 13.847], [5.916, 2.631, 15.642], [7.825, 7.47, 9.8], [10.405, 2.322, 15.688], [5.996, 4.241, 13.387], [9.296, 9.484, 16.334]]}, "structure_after_r2SCAN": {"cell_angstrom": [10.5, 10.5, 28.0], "elements": "O O Si Si Si Si O Si O O O Si O O O O O O O O Si Si Si Si O O O O O O O Si O O O O O O Si O Si O O O Si Si Si Si O O Si Si Si O O O Si O O O O O O Si Si Si O O O O O O Hf O O O Hf O Hf O O Hf Hf O Hf O O O O Hf O Hf Hf O O O O O O O O O O O O O O O O Hf O O Hf Hf O Hf O O O O Hf Hf Hf O Hf Hf Hf Hf O O O O O O Hf O O O O Hf Hf O O Hf O Na Li O Li Li O O Li Li Li Na", "tags": "010000111110011101010010010000100010011011011011111011111011000100110000112111222221222122211122112221212111111212222112121212211211222112112121111111111111", "positions_angstrom": [[1.488, 1.186, 7.132], [3.515, 1.388, 10.128], [5.208, 3.607, 6.476], [2.001, 6.512, 8.697], [0.108, 1.765, 7.826], [2.524, 10.424, 6.906], [7.887, 1.684, 9.26], [7.353, 2.005, 14.874], [2.537, 3.762, 10.879], [1.362, 7.868, 15.714], [2.33, 4.831, 14.798], [10.142, 4.735, 8.126], [2.964, 9.984, 8.425], [6.922, 10.336, 10.83], [4.571, 9.45, 10.3], [8.935, 7.277, 11.174], [0.076, 7.246, 5.332], [5.419, 9.726, 12.821], [6.92, 10.474, 6.344], [6.4, 7.772, 11.149], [5.449, 0.636, 6.678], [6.545, 5.991, 6.618], [3.218, 5.25, 11.016], [3.738, 6.014, 6.341], [5.057, 3.62, 8.092], [3.476, 2.08, 12.765], [7.717, 6.801, 5.862], [5.443, 2.107, 5.999], [2.614, 6.814, 5.508], [1.752, 9.341, 5.974], [2.381, 6.528, 10.299], [5.653, 4.68, 9.156], [9.348, 0.839, 7.317], [1.266, 7.563, 7.701], [9.511, 0.16, 10.616], [9.539, 5.99, 7.306], [3.376, 6.123, 7.926], [7.687, 8.503, 13.248], [8.165, 3.156, 9.954], [9.103, 8.836, 6.447], [5.799, 9.269, 11.318], [0.366, 1.897, 9.368], [10.342, 3.314, 7.346], [0.477, 5.46, 16.744], [3.729, 5.565, 14.237], [9.23, 7.217, 6.262], [2.764, 2.175, 11.378], [7.68, 7.258, 12.169], [4.616, 5.268, 10.195], [9.004, 4.324, 9.201], [6.648, 9.547, 13.955], [4.172, 0.146, 9.304], [2.312, 8.156, 14.358], [6.72, 3.859, 10.115], [9.16, 2.728, 11.214], [3.633, 7.173, 14.471], [10.312, 1.581, 10.842], [7.96, 9.428, 8.542], [1.165, 1.64, 11.695], [9.123, 6.368, 14.492], [6.523, 4.466, 6.05], [3.907, 4.44, 5.913], [3.986, 0.092, 6.159], [8.086, 0.132, 9.811], [1.427, 7.761, 6.084], [8.323, 10.082, 7.115], [3.492, 5.434, 12.575], [1.322, 7.522, 13.266], [5.176, 6.732, 6.151], [1.083, 5.178, 8.737], [6.45, 5.825, 8.268], [5.37, 0.556, 8.298], [7.652, 1.282, 18.331], [5.638, 5.108, 18.752], [7.528, 3.862, 20.659], [3.943, 5.443, 16.77], [6.223, 9.135, 17.165], [9.216, 2.575, 18.497], [7.529, 7.642, 22.038], [0.534, 6.396, 20.456], [4.029, 3.867, 20.668], [5.78, 4.978, 20.942], [4.027, 7.645, 22.044], [7.365, 0.492, 14.167], [5.779, -0.266, 20.95], [0.529, 3.866, 20.668], [9.279, 1.097, 22.431], [5.885, -0.034, 18.858], [2.278, 1.101, 22.438], [4.029, 2.397, 22.062], [5.779, 1.099, 22.428], [0.503, 6.086, 14.768], [7.354, 6.249, 18.3], [0.78, 2.828, 17.118], [2.279, 8.794, 22.475], [2.279, 3.546, 22.481], [5.051, 4.779, 14.639], [0.608, 0.096, 16.673], [9.275, 3.542, 22.48], [0.532, 9.12, 20.658], [4.021, 1.148, 20.475], [7.566, 0.0, 16.865], [2.277, 6.351, 22.422], [2.303, 0.374, 18.656], [7.527, 1.144, 20.473], [9.123, 5.304, 18.703], [0.231, 5.091, 12.751], [8.496, 2.211, 16.043], [5.591, 7.627, 18.354], [5.469, 3.938, 16.712], [7.31, 5.745, 12.617], [4.017, 6.396, 20.458], [8.914, 4.672, 13.428], [0.531, 7.644, 22.043], [5.781, 8.79, 22.47], [2.279, -0.26, 20.956], [7.529, 9.116, 20.652], [3.624, 2.835, 17.217], [2.745, 9.675, 14.651], [4.027, 9.121, 20.658], [2.341, 9.567, 16.809], [0.529, 2.397, 22.063], [4.283, 1.244, 18.327], [9.28, 6.347, 22.41], [0.357, 1.205, 18.359], [9.279, 4.977, 20.942], [2.278, 4.984, 20.947], [3.918, 6.577, 18.43], [9.328, 0.001, 18.858], [5.782, 3.543, 22.481], [5.962, 8.901, 15.219], [10.017, 3.978, 14.98], [5.777, 6.35, 22.409], [0.531, 1.149, 20.476], [7.529, 2.395, 22.059], [2.368, 5.11, 18.81], [7.867, 7.843, 17.302], [9.278, 8.787, 22.468], [7.393, 4.778, 16.775], [9.37, 4.03, 17.041], [9.28, -0.266, 20.951], [2.625, 8.046, 18.051], [7.527, 6.39, 20.454], [2.193, 4.31, 17.004], [5.984, 2.449, 18.134], [0.466, 6.992, 18.379], [3.85, 0.531, 13.782], [4.23, -0.188, 16.923], [1.728, 3.981, 13.119], [0.204, 6.868, 11.876], [7.641, 3.074, 13.658], [5.905, 2.371, 15.465], [7.832, 7.448, 9.68], [10.419, 1.995, 15.5], [6.07, 4.167, 13.246], [9.324, 9.187, 16.236]]}, "run_times": ["melt and quench of 2 cells with the learned potential PET-MAD, 64 runs (156 atoms): 2,222 to 4,991 s each on 4 vCPUs (AMD EPYC, Intel Xeon).", "r²SCAN relaxation, 127 runs (156 atoms): 95 to 758 s each on 16 vCPUs (AMD EPYC, Intel Xeon).", "HSE06 single point, 4 runs (156 atoms): 324 to 595 s each on 16 vCPUs (AMD EPYC, Intel Xeon)."]}